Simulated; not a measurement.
{"material": "amorphous SiO₂/largely crystalline HfO₂ with an oxide layer of 75% Nb and 25% Ga", "family": "dipole layers between amorphous silica and largely crystalline hafnia", "design": {"dopant": "Ga", "codopant": "Nb", "share": 75}, "added_cations_1e14_per_cm2": {"Ga": 1.81, "Nb": 5.44}, "method": "Learned potentials made this structure. NEP89 quenched the two films, and PET-MAD relaxed them, and then, with every mass set to 25 u, melted the middle of the stack at 5000 K, held it at 3200 K for 4.5 ps, cooled it to 1400 K in 9 ps and then to 100 K, and relaxed it. r²SCAN at 500 eV (PAW, Γ point, dipole correction) then relaxed it for up to 12 steps, towards 0.12 eV/Å. Atoms tagged 0 stayed where the potentials put them, and those tagged 2 moved as one body. The undoped stacks' and crystalline oxides' values were calculated beforehand in the DFT code, with the same PAW files. A threshold shift is the vacuum step of a blank, which is the same stack with a layer of HfO₂, less this stack's.", "check_against_measurements": "This method missed its check: for six elements, differences between mean shifts were 0.32 V off, where 0.25 was allowed and predicting no change gives 0.44. That supports a large change's direction, and not its size. The other quantities are unchecked. No measured shift was compared for Ga. No measured shift was compared for Nb.", "limits": "There is no silicon channel, gate metal or fixed charge, and the layer was put at the interface by hand. The potentials have no explicit long-range electrostatics. PET-MAD's energies favour large dipoles more than r²SCAN's do, so it probably exaggerates differences between layers. The slab's free faces can set its gap. The melt's height is fixed by an assumed volume for each oxide, which the added thickness mostly repeats.", "note": "This is one small glass. Its step scatters from glass to glass by 0.6 to 1.2 V, depending on the layer, so only the mean of many is a prediction. A state's shares are as the DFT code divides it among the atoms, and another division would give other shares.", "zero_of_the_shifts": "The blank only adds HfO₂ to HfO₂, which should shift nothing, yet its vacuum step lies 0.26 ± 0.05 V from that of the stack with no layer, for an unknown cause. So the zero of these shifts is unsure by about that much, and those from the blank were mostly more negative than the measured ones. This layer's mean shift is negative from the blank and positive from the stack with no layer, so the calculation doesn't show which way it moves a threshold.", "threshold_shift_of_all_cells_V": {"mean": -0.053, "standard_error": 0.064, "cells": 125, "mean_from_the_stack_with_no_layer": 0.201}, "r2SCAN": {"vacuum_step_hafnia_less_silica_eV": 0.501, "slab_gap_eV": 1.58, "highest_filled_state_shares": {"O": 0.95, "Si": 0.0, "Hf": 0.05, "Nb": 0.0, "Ga": 0.0}, "lowest_empty_state_shares": {"O": 0.32, "Si": 0.03, "Hf": 0.0, "Nb": 0.65, "Ga": 0.0}, "threshold_shift_V": -2.178, "largest_force_left_eV_per_angstrom": 0.113, "dopants": {"Ga": {"effective_coordination_number": 3.84, "oxygen_bond_angstrom": 1.835, "share_of_its_oxygens_on_Si": 0.14, "share_of_its_oxygens_on_Hf": 0.43}, "Nb": {"effective_coordination_number": 4.42, "oxygen_bond_angstrom": 1.905, "share_of_its_oxygens_on_Si": 0.31, "share_of_its_oxygens_on_Hf": 0.46}}, "Si_O_Si_bridges": 41, "oxygens_on_one_Si": 14, "O_O_bonds": 0}, "structure_from_the_learned_potentials": {"cell_angstrom": [10.5, 10.5, 29.0], "elements": "O O O O Si O O Si Si Si O O Si O O O O Si Si O O O O O Si Si O Si O O O O O Si Si Si O Si Si Si Si O O O O O O Si O O O O O O O O O O Si Si Si O O Si O O Si O O O Si O O O Hf O O Hf O O O Hf O O Hf O Hf Hf O O O O Hf Hf Hf O O O Hf Hf O O O O O O O Hf Hf Hf Hf O O Hf Hf O O O O Hf O O Hf Hf O Hf O Hf O O O Hf O O O O O O Hf O O O O O O O O O O Nb O Nb O O O Nb Ga O O O O Nb O O O Nb O Ga O Nb", "tags": "01001011111001110110111010011010100000000111001001101010000100000110111021211212122221222112111221122222221111111222111112112112121212122222121111111111111111111111111111", "positions_angstrom": [[6.782, 2.084, 7.306], [9.078, 8.359, 10.789], [2.41, 1.189, 8.104], [6.141, 0.869, 5.067], [1.433, 5.447, 11.826], [6.708, 7.78, 6.335], [8.654, 1.138, 14.571], [10.004, 0.521, 13.983], [10.312, 5.221, 9.568], [9.062, 8.319, 12.481], [6.335, 4.587, 11.636], [4.824, 8.987, 5.188], [7.979, 6.825, 6.753], [2.194, 6.51, 12.72], [4.605, 6.232, 9.562], [8.894, 5.827, 10.034], [10.348, 5.186, 7.988], [2.411, 0.547, 9.563], [8.362, 7.326, 9.725], [9.706, 1.882, 7.709], [1.826, 1.835, 10.525], [10.088, 5.328, 15.065], [10.402, 3.67, 10.007], [5.014, 4.557, 7.504], [5.191, 10.374, 10.633], [10.426, 5.354, 6.373], [1.465, 5.712, 5.921], [9.707, 5.506, 13.557], [1.974, 9.505, 9.259], [2.702, 5.34, 8.199], [0.934, 6.05, 10.392], [10.083, 3.88, 5.816], [8.402, 2.765, 11.775], [9.359, 0.531, 8.543], [7.016, 2.098, 5.694], [4.957, 0.007, 5.795], [5.346, 5.989, 5.245], [6.513, 0.741, 8.163], [1.21, 9.049, 7.827], [5.143, 7.518, 5.855], [9.977, 2.309, 6.162], [6.841, 7.202, 10.309], [9.723, 9.651, 13.129], [0.161, 4.645, 12.539], [9.336, 6.486, 5.878], [7.905, 10.429, 8.182], [3.776, 0.576, 10.362], [2.366, 6.455, 7.072], [0.948, 1.643, 5.828], [7.566, 7.99, 12.981], [6.176, 0.839, 9.751], [7.331, 5.355, 6.942], [0.164, 1.528, 12.83], [8.602, 1.874, 5.354], [3.956, 3.509, 9.645], [1.222, 7.476, 7.617], [6.362, 3.542, 5.293], [3.753, 7.246, 6.718], [2.174, 0.802, 6.508], [5.228, 7.447, 10.378], [5.979, 4.816, 6.223], [10.334, 9.829, 8.102], [5.356, 10.391, 7.392], [4.13, 4.898, 8.82], [1.809, 9.721, 6.479], [4.842, 7.27, 11.94], [3.136, 2.934, 10.934], [3.577, 0.885, 5.687], [9.638, 0.878, 10.108], [4.098, 2.519, 12.142], [7.274, 3.658, 12.532], [8.545, 7.534, 8.073], [7.771, 5.447, 22.107], [9.491, 6.016, 20.323], [2.519, 6.566, 22.404], [2.541, 6.545, 20.248], [0.565, 0.633, 15.185], [9.521, 1.314, 22.405], [9.568, 1.302, 20.372], [7.768, 7.973, 21.915], [2.923, 3.797, 14.519], [4.269, 3.982, 23.504], [4.261, 2.726, 21.92], [6.019, 7.939, 23.866], [2.518, 1.317, 22.405], [2.848, 6.092, 15.642], [6.021, 6.565, 22.398], [4.268, 9.231, 23.502], [2.522, 5.132, 23.933], [7.994, 0.183, 18.572], [9.264, 3.347, 18.194], [0.766, 7.972, 21.917], [7.438, 9.656, 20.075], [6.498, 6.334, 12.676], [3.353, 3.368, 20.032], [6.022, 5.13, 23.927], [0.767, 2.723, 21.922], [7.164, 5.26, 17.433], [4.326, 0.404, 19.396], [6.02, 1.315, 22.403], [9.52, 2.687, 23.875], [2.517, 7.939, 23.873], [6.019, 10.379, 23.93], [2.52, 10.381, 23.931], [4.269, 0.2, 22.111], [7.769, 2.723, 21.919], [6.814, 3.866, 19.48], [5.774, 3.73, 17.688], [8.119, 2.11, 19.295], [9.125, 4.669, 16.75], [4.18, 7.658, 19.69], [9.428, 6.335, 17.92], [6.221, 1.042, 20.304], [0.769, 9.228, 23.502], [7.77, 9.227, 23.5], [9.52, 10.378, 23.932], [5.316, 5.806, 14.098], [2.693, 1.468, 20.279], [9.368, 8.983, 16.55], [0.891, 9.83, 19.959], [5.854, 6.47, 20.238], [7.77, 0.198, 22.113], [3.635, 6.806, 14.049], [7.614, 5.841, 19.39], [9.518, 7.936, 23.87], [0.769, 5.895, 19.323], [7.612, 7.889, 18.882], [7.771, 3.981, 23.5], [5.47, 9.246, 19.7], [9.518, 5.13, 23.929], [3.842, 4.608, 17.85], [0.77, 3.979, 23.506], [1.663, 4.139, 19.689], [6.018, 2.69, 23.871], [0.777, 7.992, 18.798], [0.77, 0.196, 22.112], [0.771, 5.445, 22.113], [2.518, 2.69, 23.877], [9.521, 6.564, 22.4], [4.261, 7.975, 21.917], [4.222, 7.599, 17.752], [4.268, 5.449, 22.112], [4.544, 2.414, 18.78], [3.811, 0.098, 17.438], [6.966, 2.095, 17.35], [6.152, 0.386, 15.049], [0.904, 0.304, 18.201], [8.15, 4.982, 13.211], [0.961, 4.987, 17.356], [1.81, 0.542, 16.615], [9.9, 7.013, 12.974], [9.4, 8.281, 18.126], [4.345, 8.601, 14.729], [5.491, 10.202, 12.179], [5.004, 8.937, 9.857], [10.115, 2.294, 11.228], [3.799, 8.868, 16.602], [2.108, 9.281, 16.077], [3.627, 0.962, 14.351], [2.25, 2.483, 16.672], [5.263, 3.046, 15.741], [2.506, 4.406, 16.539], [9.507, 9.182, 20.022], [8.044, 3.607, 15.471], [6.415, 2.726, 13.538], [7.15, 1.933, 15.45], [2.894, 9.387, 19.891], [4.966, 10.147, 13.924], [2.347, 4.191, 11.487], [4.268, 2.667, 14.086]]}, "structure_after_r2SCAN": {"cell_angstrom": [10.5, 10.5, 29.0], "elements": "O O O O Si O O Si Si Si O O Si O O O O Si Si O O O O O Si Si O Si O O O O O Si Si Si O Si Si Si Si O O O O O O Si O O O O O O O O O O Si Si Si O O Si O O Si O O O Si O O O Hf O O Hf O O O Hf O O Hf O Hf Hf O O O O Hf Hf Hf O O O Hf Hf O O O O O O O Hf Hf Hf Hf O O Hf Hf O O O O Hf O O Hf Hf O Hf O Hf O O O Hf O O O O O O Hf O O O O O O O O O O Nb O Nb O O O Nb Ga O O O O Nb O O O Nb O Ga O Nb", "tags": "01001011111001110110111010011010100000000111001001101010000100000110111021211212122221222112111221122222221111111222111112112112121212122222121111111111111111111111111111", "positions_angstrom": [[6.782, 2.084, 7.306], [9.154, 8.324, 10.701], [2.41, 1.189, 8.104], [6.141, 0.869, 5.067], [1.498, 5.37, 11.844], [6.708, 7.78, 6.335], [8.734, 0.686, 14.471], [10.174, 0.313, 13.912], [10.381, 5.161, 9.573], [9.217, 8.226, 12.383], [6.411, 4.562, 11.589], [4.824, 8.987, 5.188], [7.979, 6.825, 6.753], [2.25, 6.41, 12.769], [4.627, 6.235, 9.531], [8.959, 5.776, 10.024], [10.348, 5.186, 7.988], [2.448, 0.523, 9.559], [8.413, 7.266, 9.708], [9.706, 1.882, 7.709], [1.908, 1.804, 10.538], [10.155, 5.391, 15.0], [10.515, 3.607, 9.959], [5.014, 4.557, 7.504], [5.253, 10.323, 10.597], [10.426, 5.354, 6.373], [1.465, 5.712, 5.921], [9.776, 5.428, 13.494], [1.982, 9.492, 9.246], [2.702, 5.34, 8.199], [1.011, 5.974, 10.401], [10.083, 3.88, 5.816], [8.485, 2.771, 11.702], [9.359, 0.531, 8.543], [7.016, 2.098, 5.694], [4.957, 0.007, 5.795], [5.346, 5.989, 5.245], [6.513, 0.741, 8.163], [1.21, 9.049, 7.827], [5.143, 7.518, 5.855], [9.977, 2.309, 6.162], [6.902, 7.114, 10.31], [10.044, 9.475, 12.977], [0.234, 4.497, 12.519], [9.336, 6.486, 5.878], [7.905, 10.429, 8.182], [3.815, 0.47, 10.339], [2.366, 6.455, 7.072], [0.948, 1.643, 5.828], [7.729, 7.948, 12.938], [6.187, 0.858, 9.742], [7.331, 5.355, 6.942], [0.213, 1.458, 12.814], [8.602, 1.874, 5.354], [3.981, 3.493, 9.622], [1.222, 7.476, 7.617], [6.362, 3.542, 5.293], [3.753, 7.246, 6.718], [2.174, 0.802, 6.508], [5.296, 7.414, 10.364], [5.979, 4.816, 6.223], [10.334, 9.829, 8.102], [5.356, 10.391, 7.392], [4.13, 4.898, 8.82], [1.809, 9.721, 6.479], [4.915, 7.238, 11.919], [3.225, 2.893, 10.943], [3.577, 0.885, 5.687], [9.66, 0.86, 10.106], [4.227, 2.422, 12.091], [7.345, 3.628, 12.483], [8.545, 7.534, 8.073], [8.027, 5.116, 21.936], [9.749, 5.737, 20.167], [2.775, 6.235, 22.232], [2.799, 6.202, 20.071], [0.748, 0.434, 15.092], [9.777, 0.983, 22.234], [9.816, 0.979, 20.2], [8.025, 7.642, 21.744], [3.169, 3.679, 14.437], [4.525, 3.651, 23.332], [4.517, 2.395, 21.749], [6.275, 7.608, 23.695], [2.775, 0.986, 22.234], [3.058, 5.89, 15.676], [6.277, 6.234, 22.227], [4.524, 8.9, 23.33], [2.778, 4.801, 23.762], [8.254, -0.12, 18.382], [9.49, 3.14, 18.151], [1.022, 7.641, 21.746], [7.71, 9.354, 19.902], [6.601, 6.315, 12.633], [3.528, 3.066, 19.879], [6.278, 4.8, 23.756], [1.023, 2.392, 21.751], [7.43, 4.941, 17.256], [4.579, 0.103, 19.289], [6.276, 0.984, 22.232], [9.776, 2.356, 23.704], [2.773, 7.608, 23.702], [6.275, 10.048, 23.759], [2.776, 10.05, 23.76], [4.525, -0.131, 21.94], [8.025, 2.392, 21.748], [7.057, 3.604, 19.365], [5.991, 3.478, 17.64], [8.365, 1.82, 19.184], [9.374, 4.385, 16.626], [4.444, 7.34, 19.546], [9.672, 6.051, 17.788], [6.501, 0.746, 20.128], [1.025, 8.897, 23.331], [8.026, 8.896, 23.329], [9.776, 10.046, 23.76], [5.456, 5.689, 14.034], [2.909, 1.145, 20.117], [9.663, 8.644, 16.32], [1.149, 9.522, 19.817], [6.12, 6.167, 20.061], [8.026, -0.133, 21.942], [3.745, 6.63, 14.064], [7.895, 5.573, 19.226], [9.775, 7.605, 23.698], [0.999, 5.604, 19.158], [7.871, 7.606, 18.69], [8.027, 3.65, 23.329], [5.724, 8.945, 19.561], [9.774, 4.799, 23.758], [4.064, 4.351, 17.847], [1.026, 3.648, 23.335], [1.847, 3.817, 19.458], [6.274, 2.359, 23.7], [1.031, 7.693, 18.606], [1.026, -0.135, 21.941], [1.028, 5.114, 21.942], [2.774, 2.359, 23.706], [9.777, 6.233, 22.229], [4.517, 7.644, 21.746], [4.5, 7.325, 17.603], [4.524, 5.118, 21.941], [4.785, 2.117, 18.685], [4.039, -0.159, 17.331], [7.218, 1.879, 17.215], [6.21, 0.289, 14.936], [1.147, 0.008, 18.046], [8.213, 4.924, 13.186], [1.134, 4.654, 17.144], [2.049, 0.29, 16.474], [10.005, 6.858, 12.758], [9.658, 8.022, 17.926], [4.562, 8.398, 14.654], [5.593, 10.124, 12.121], [5.129, 8.895, 9.791], [10.192, 2.262, 11.229], [4.026, 8.632, 16.533], [2.349, 9.039, 15.915], [3.713, 0.78, 14.264], [2.565, 2.219, 16.534], [5.497, 2.901, 15.662], [2.763, 4.145, 16.477], [9.773, 8.878, 19.846], [8.533, 3.206, 15.226], [6.546, 2.622, 13.456], [7.358, 1.723, 15.33], [3.149, 9.059, 19.727], [5.051, 9.971, 13.848], [2.466, 4.148, 11.527], [4.457, 2.464, 14.047]]}, "run_times": ["melt and quench of 2 cells with the learned potential PET-MAD, 64 runs (170 atoms): 2,083 to 6,668 s each on 4 vCPUs (AMD EPYC, Intel Xeon).", "r²SCAN relaxation, 128 runs (170 atoms): 102 to 1,479 s each on 16 vCPUs (AMD EPYC, Intel Xeon).", "HSE06 single point, 4 runs (170 atoms): 487 to 857 s each on 16 vCPUs (AMD EPYC, Intel Xeon)."]}